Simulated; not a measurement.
{"material": "perovskite BaZrO₃ with 2 Sc for Zr and 1 O vacancy in 8 formula units, in the lowest arrangement found, stress-free", "wanted": "its permittivity, soft modes and gap, as a capacitor's dielectric", "series": ["perovskite BaMO₃ with 2 Sc for M and 1 O vacancy in 8 formula units, in the lowest arrangement found, stress-free: M changes", "perovskite BaZrO₃ with 2 M for Zr and 1 O vacancy in 8 formula units, in the lowest arrangement found, stress-free: M changes", "perovskite AZrO₃ with 2 Sc for Zr and 1 O vacancy in 8 formula units, in the lowest arrangement found, stress-free: A changes"], "method": "Plane-wave PAW DFT in VASP 6.6.1 (a patched build, r10), at 0 K and without spin, in a neutral periodic cell, Ba₈Zr₆Sc₂O₂₃. It has a cutoff of 600 eV, mostly the GW potentials, a correction for Pulay stress, and 8 k-points, moved a quarter of a step off Γ. The learned potential PET-MAD relaxed all 11 distinct arrangements of the added and missing atoms. It then searched for distortions from 188 shaken starts, and PBEsol relaxed its lowest 2 minima and went on from the lowest. The arrangements had two searches, of which the second and longer favoured symmetric ones, and replaced the first only if PBEsol put it 3 meV per formula unit lower. As the cell repeats, its added Sc atoms form endless rows of sites under 4 Å apart. Each functional relaxed the atoms and the lattice itself, and went on downhill wherever a vibration at Γ was unstable, alone or with a strain, whose stiffness was taken from the learned potential. So only distortions with this cell's period were tried. Force constants are by central differences: along all 114 directions in PBEsol, and along the soft and polar ones (20 in r²SCAN+rVV10 and 20 in the LDA) in the others, with PBEsol's between the rest. Optical permittivities and Born charges are by perturbation theory, which VASP doesn't have for meta-GGAs. So each permittivity that is labelled r²SCAN+rVV10 has that functional's structure and forces, but PBEsol's optical part and Born charges on that structure. For fields of 1 MV/cm, the atoms are relaxed at fixed strain under the field's forces on their zero-field Born charges, with the symmetry that the field leaves. Gaps are on a finer mesh through Γ. A hybrid's is for the r²SCAN+rVV10 structure, as PBEsol's gap there plus the hybrid's change from it on a coarse mesh. The dielectric-dependent hybrid is PBE0 with its share of exact exchange set to 1 over PBEsol's mean optical permittivity there.", "definitions": "Permittivities are relative and at fixed strain, for one domain with classical ions at 0 K, and have no part from moving walls, hopping defects or carriers. a, b and c are the conventional axes of the ideal perovskite structure, as this cell deforms them. Where it shears them, values along a, b and c are along the three perpendicular directions that lie nearest to them. A mean is a third of the trace. A numerical range is for every force constant being 0.1 eV/Å² stiffer or softer, and a permittivity is given as over a value where a direction that carries a dipole is too flat to resolve. The permittivity between two fields is the change in electric displacement over the change in field, each applied to the relaxed cell. An axis's soft mode is the lowest transverse vibration that gives at least a tenth of the ions' permittivity along it, or else the one that gives most. Where several give about a tenth, a slight change in the forces can change which that is. A negative frequency is an imaginary one. A polar distortion is one that allows a polarisation which the ions on their ideal sites wouldn't, and may be only a dopant's off-centring. Shifts are from the nearest ideal sites, less the anions' mean shift. Their polarisation has no part from the electrons, and includes that of the atoms that move around a dopant or vacancy, which isn't ferroelectricity. Space groups hold within 0.012 Å, and coordinations are Hoppe's effective ones. A cell's framework is the bonds of the cations on Zr's sites, up to 1.3 times each one's mean length. The cell counts as its phase while it keeps most of the ideal framework's bonds, gains few others, and keeps roughly its shape, so it may be tilted, distorted, or rebuilt around a dopant.", "known_errors": ["Against measurements, where the first method is judged by marks that were set beforehand. In these checks alone, a cell with any polar distortion counts as having a 1/ε of 0, since none of the measured crystals is ferroelectric.", "1/ε of zirconates, hafnates, scandates and like perovskites at room temperature, in r²SCAN+rVV10, PBEsol and the LDA: 22 values are off by a mean 10%, 13% and 11%, or with signs −2.5%, −8% and −2.3% (mark 20%). That passes.", "1/ε between undoped oxides or their axes, in r²SCAN+rVV10, PBEsol and the LDA: 20 changes are off by 23%, 24% and 26% of their mean size (mark 50%); the sign is right in 20, 20 and 20 of 20 (mark 80%). That passes. Scored again afterwards, with each polar cell's own permittivity: 20 changes are off by 24%, 26% and 26% of their mean size; the sign is right in 20, 19 and 20 of 20.", "1/ε with doping or alloying, in rutile, perovskites and MgO, where Al in rutile has only a sign, in r²SCAN+rVV10, PBEsol and the LDA: 7 changes are off by 132%, 122% and 136% of their mean size (mark 50%); the sign is right in 8, 5 and 7 of 10 (mark 80%). That misses. Scored again afterwards, with each polar cell's own permittivity: 7 changes are off by 62%, 72% and 63% of their mean size; the sign is right in 8, 6 and 7 of 10.", "The permittivity in a field has no check against measurements for such oxides.", "Undoped oxides' soft modes at room temperature, in r²SCAN+rVV10, PBEsol and the LDA: 11 values are off by a mean 17%, 27% and 15%, or with signs −14%, −27% and −9% (mark 15%). That misses.", "Undoped oxides' lattice constants at room temperature, in r²SCAN+rVV10, PBEsol and the LDA: 12 values are off by a mean 0.2%, 0.3% and 1.2%, or with signs −0.2%, −0.3% and −1.2% (mark 0.5%). That passes.", "Undoped oxides' optical permittivity, which for the first method is PBEsol's on its structure, in r²SCAN+rVV10, PBEsol and the LDA: 7 values are off by a mean 15%, 16% and 15%, or with signs 15%, 16% and 15% (mark 10%). That misses.", "Undoped oxides' gaps, mostly optical ones, in HSE06, the dielectric-dependent hybrid, r²SCAN+rVV10, PBEsol and the LDA: 18 values are off by a mean 8%, 6%, 29%, 42% and 40%, or with signs −2.6%, 3.0%, −29%, −42% and −40% (mark 10%); 11 changes are off by 38%, 20%, 38%, 48% and 43% of their mean size (mark 50%); the sign is right in 10, 11, 10, 9 and 10 of 11 (mark 80%). That passes.", "A ferroelectric cell's permittivity is that of one frozen domain. So a dopant or strain that makes it more polar can lower it here, and yet raise it at room temperature, by bringing the Curie point nearer. No such permittivity has a check against measurements.", "A finer k-mesh moved a soft mode's force constant by up to 0.1 eV/Å² in rutile, anatase and SrTiO₃, which is about 3% of a permittivity of 100, and 30% of one of 1,000. Equivalent axes can differ by as much. Four cases were repeated whole on finer meshes, which moved their gaps by under 1%.", "In the first 63 repeats in Quantum ESPRESSO, with other potentials, PBEsol's 1/ε differed by a median 3%. Soft crystals differed more: KTaO₃'s permittivity was about 330 here and 2,500 there, and BaO's 109 and 75.", "A doped cell is one arrangement, and not an average over them. So the arrangement, and the cell's shape, can decide the sign of a change, and of a trend with the share.", "The learned potential slightly favours polar forms. Of the first 135 cells that were searched again from another seed, two ended lower, by 1 and 4 meV per formula unit. "], "doubts": ["Some of these results are doubtful; see the notes after them."], "static_permittivity_along_a_b_c": {"r²SCAN+rVV10": [42.9, 40.4, 40.4], "PBEsol": [51.9, 43.5, 43.5], "LDA": [45.9, 39.5, 39.5]}, "mean_static_permittivity": {"r²SCAN+rVV10": 41.2, "PBEsol": 46.3, "LDA": 41.6}, "principal_static_permittivities": {"r²SCAN+rVV10": [40.4, 40.4, 42.9], "PBEsol": [40.1, 47.0, 51.9], "LDA": [35.9, 43.2, 45.9]}, "optical_permittivity_along_a_b_c": {"PBEsol on the r²SCAN+rVV10 structure": [4.81, 4.84, 4.84], "PBEsol": [4.8, 4.85, 4.85], "LDA": [4.8, 4.85, 4.85]}, "along a (the most polarisable axis in PBEsol)": {"static_permittivity's_numerical_range": {"r²SCAN+rVV10": [41.4, 44.6], "PBEsol": [49.5, 54.7], "LDA": [44.0, 47.9]}, "permittivity_between_fields_of_±1_MV_per_cm": {"r²SCAN+rVV10": 42.8, "PBEsol": 51.7, "LDA": 45.7}, "polarisation_gained_in_each_field_uC_per_cm2": {"r²SCAN+rVV10": [3.7, 3.7], "PBEsol": [4.49, 4.49], "LDA": [3.96, 3.96]}, "energy_stored_in_each_field_J_per_cm3": {"r²SCAN+rVV10": [1.84, 1.84], "PBEsol": [2.23, 2.23], "LDA": [1.98, 1.98]}}, "soft_mode_along_a_b_c_per_cm": {"r²SCAN+rVV10": [105, 124, 124], "PBEsol": [97, 116, 116], "LDA": [104, 124, 124]}, "its_share_of_the_ions'_permittivity": {"r²SCAN+rVV10": [0.55, 0.34, 0.34], "PBEsol": [0.32, 0.16, 0.16], "LDA": [0.44, 0.15, 0.15]}, "the_cell's_lowest_and_highest_optical_vibration_per_cm": {"PBEsol": [27, 788]}, "gap_eV": {"r²SCAN+rVV10": 3.15, "PBEsol": 2.92, "LDA": 2.93, "HSE06": 4.27, "dielectric-dependent hybrid": 4.63}, "dielectric-dependent_hybrid's_share_of_exact_exchange": 0.207, "space_group": {"r²SCAN+rVV10": "P4/mmm", "PBEsol": "Amm2, barely polar", "LDA": "Amm2, with a polar distortion"}, "a_b_c_A": {"r²SCAN+rVV10": [4.192, 4.176, 4.176], "PBEsol": [4.173, 4.162, 4.162], "LDA": [4.137, 4.129, 4.129]}, "angles_deg": {"r²SCAN+rVV10": [90.0, 90.0, 90.0], "PBEsol": [89.9, 90.0, 90.0], "LDA": [89.9, 90.0, 90.0]}, "volume_per_formula_unit_A3": {"r²SCAN+rVV10": 73.12, "PBEsol": 72.29, "LDA": 70.54}, "mean_polar_shift_of_Zr_along_a_b_c_A": {"r²SCAN+rVV10": [0.0, 0.0, 0.0], "PBEsol": [0.0, 0.006, 0.006], "LDA": [0.0, 0.007, 0.007]}, "polarisation_of_the_ions'_shifts_by_formal_charges_uC_per_cm2": {"r²SCAN+rVV10": 0.0, "PBEsol": 0.9, "LDA": 1.0}, "mean_angle_at_the_anions_that_join_octahedra_deg": {"r²SCAN+rVV10": 175.2, "PBEsol": 170.4, "LDA": 169.4}, "what_explains_them_in_r²SCAN+rVV10": {"by_element": {"Ba": {"mean_bond_A": 2.95, "shortest_bond_A": 2.872, "coordination": 11.4, "largest_shift_A": 0.03, "mean_PBEsol_born_charge_along_a_b_c_e": [2.83, 2.67, 2.67]}, "Zr": {"mean_bond_A": 2.097, "shortest_bond_A": 2.072, "coordination": 6.0, "largest_shift_A": 0.02, "mean_PBEsol_born_charge_along_a_b_c_e": [6.04, 5.93, 5.93]}, "Sc": {"mean_bond_A": 2.045, "shortest_bond_A": 1.94, "coordination": 4.9, "largest_shift_A": 0.16, "mean_PBEsol_born_charge_along_a_b_c_e": [2.86, 4.6, 4.6]}, "O": {"largest_shift_A": 0.15, "mean_PBEsol_born_charge_along_a_b_c_e": [-2.81, -2.88, -2.88]}}, "framework's_bonds": {"ideal": 46, "lost": 0, "new": 0}, "cations_on_the_sites_beside_each_anion_vacancy": ["Sc Sc"], "valence_edge": {"over_the_mean_potential_at_the_oxygen_cores_eV": 121.82, "elements'_shares": {"O": 0.99}}, "conduction_edge": {"over_the_mean_potential_at_the_oxygen_cores_eV": 124.97, "elements'_shares": {"Sc": 0.42, "O": 0.32, "Ba": 0.23}}}, "changes": {"from": "perovskite BaZrO₃, stress-free", "1000 over the mean static permittivity": {"r²SCAN+rVV10": 3.7, "PBEsol": 3.6, "LDA": 3.5, "methods_agree_on_the_sign": "yes"}, "the permittivity between fields of ±1 MV/cm along the most polarisable axis": {"r²SCAN+rVV10": -5.6, "PBEsol": -4.5, "LDA": -4.1, "methods_agree_on_the_sign": "yes"}, "the gap, in eV": {"r²SCAN+rVV10": -0.59, "PBEsol": -0.33, "LDA": -0.35, "HSE06": -0.48, "dielectric-dependent hybrid": -0.44, "methods_agree_on_the_sign": "yes"}}, "r²SCAN+rVV10_structure": {"cell_A": [[8.385, 0.0, 0.0], [0.0, 8.353, 0.0], [0.0, 0.0, 8.353]], "fractional_positions": {"Ba": "0.0000 0.9994 0.0006; 0.0000 0.9994 0.4994; 0.0000 0.5006 0.0006; 0.0000 0.5006 0.4994; 0.5000 0.9973 0.0027; 0.5000 0.9973 0.4973; 0.5000 0.5027 0.0027; 0.5000 0.5027 0.4973", "Zr": "0.2529 0.2500 0.2500; 0.2485 0.7500 0.2500; 0.2529 0.7500 0.7500; 0.7471 0.2500 0.2500; 0.7515 0.7500 0.2500; 0.7471 0.7500 0.7500", "Sc": "0.2314 0.2500 0.7500; 0.7686 0.2500 0.7500", "O": "0.2678 0.2500 0.9968; 0.0000 0.2500 0.2500; 0.2466 0.9997 0.2500; 0.2678 0.2500 0.5032; 0.0000 0.2500 0.7500; 0.2678 0.0032 0.7500; 0.2466 0.7500 0.0003; 0.0000 0.7500 0.2500; 0.2466 0.5003 0.2500; 0.2466 0.7500 0.4997; 0.0000 0.7500 0.7500; 0.2678 0.4968 0.7500; 0.7322 0.2500 0.9968; 0.5000 0.2500 0.2500; 0.7534 0.9997 0.2500; 0.7322 0.2500 0.5032; 0.7322 0.0032 0.7500; 0.7534 0.7500 0.0003; 0.5000 0.7500 0.2500; 0.7534 0.5003 0.2500; 0.7534 0.7500 0.4997; 0.5000 0.7500 0.7500; 0.7322 0.4968 0.7500"}}, "notes_on_the_results": {"doubts": ["The cell has a polar distortion in PBEsol and the LDA but not in r²SCAN+rVV10, so their static permittivities lie on opposite sides of a polar instability.", "In the LDA the cell is polar, so its permittivity may be a frozen ferroelectric's, and far from that at room temperature.", "In r²SCAN+rVV10 and PBEsol a vibration is so flat that the space group, and the directions of any tilts or polarisation, aren't settled."]}, "run_times": ["a search with the learned potential PET-MAD (39 atoms): 194 s on 16 vCPUs (AMD EPYC).", "a search with the learned potential PET-MAD (39 atoms): 291 s on 32 vCPUs (AMD EPYC).", "PBEsol relaxation in VASP, 3 runs (39 atoms): 383 to 1,038 s each on 32 vCPUs (AMD EPYC, Intel Xeon).", "PBEsol forces on displaced atoms in VASP, 4 runs (39 atoms): 2,009 to 2,708 s each on 32 vCPUs (AMD EPYC).", "r²SCAN+rVV10 relaxation in VASP, 3 runs (39 atoms): 1,409 to 2,239 s each on 32 vCPUs (AMD EPYC, Intel Xeon).", "PBEsol permittivity and Born charges by perturbation theory in VASP, 2 runs (39 atoms): 2,380 to 3,212 s each on 32 vCPUs (AMD EPYC, Intel Xeon).", "r²SCAN+rVV10 forces on displaced atoms in VASP, 2 runs (39 atoms): 1,282 to 1,287 s each on 32 vCPUs (AMD EPYC).", "r²SCAN+rVV10 relaxation under constant forces in VASP (39 atoms): 1,732 s on 32 vCPUs (AMD EPYC).", "r²SCAN+rVV10 levels on a fine mesh in VASP (39 atoms): 959 s on 32 vCPUs (AMD EPYC).", "PBEsol relaxation under constant forces in VASP (39 atoms): 466 s on 32 vCPUs (AMD EPYC).", "PBEsol levels on a fine mesh in VASP, 2 runs (39 atoms): 648 to 1,095 s each on 32 vCPUs (AMD EPYC, Intel Xeon).", "LDA relaxation in VASP (39 atoms): 626 s on 32 vCPUs (AMD EPYC).", "LDA forces on displaced atoms in VASP (39 atoms): 1,364 s on 32 vCPUs (Intel Xeon).", "LDA permittivity and Born charges by perturbation theory in VASP (39 atoms): 1,841 s on 32 vCPUs (AMD EPYC).", "LDA relaxation under constant forces in VASP (39 atoms): 373 s on 32 vCPUs (AMD EPYC).", "LDA levels on a fine mesh in VASP (39 atoms): 692 s on 32 vCPUs (AMD EPYC).", "HSE06 single point in VASP (39 atoms): 971 s on 32 vCPUs (AMD EPYC).", "dielectric-dependent hybrid single point in VASP (39 atoms): 705 s on 32 vCPUs (AMD EPYC)."]}